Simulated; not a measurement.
{"formula": "Ni4B2S6O25", "space_group": "P-3", "property": "Bader charges", "method": {"name": "r²SCAN+U (U = 2.4 eV on Ni), with Bader's analysis of the density", "program": "our DFT code", "known_error": "In our tests on over 100 crystals, our DFT code's and VASP's mean charges of an element differed by 0.01 e in the median, and by about 0.3 e at most, in perchlorates, where our DFT code's match a calculation with all the electrons."}, "notes": ["Sites are numbered by element in the order of the structure's list, and are given only where an element's atoms differ by 0.05 e or more.", "A Bader charge is not an oxidation state: in a salt it's usually smaller, and in an alloy it also counts how the atoms share the space.", "Our own script averages the atoms' charges, and gives any maximum of the density on a bond between two like atoms of a non-metal or metalloid to those atoms.", "The remaining notes are on the crystal's structure and ground state.", "In our tests on oxides of divalent Mn or Ni, the gap in r²SCAN with a U was mostly too narrow, by up to 1.8 eV.", "r²SCAN+U can choose the wrong magnetic order, or give one to a crystal that really has none."], "caution": "The crystal's structure or ground state is in some doubt; see the notes after the results.", "values": {"mean_charges_e": {"Ni": 1.48, "B": 2.47, "S": 4.12, "O": -1.42}, "charges_of_unlike_sites_e": {"O1": -1.65, "O2": -1.47, "O3": -1.39, "O4": -1.4, "O5": -1.4}, "mean_basin_volumes_Å3": {"Ni": 8.9, "B": 1.1, "S": 3.4, "O": 14.0}}, "structure": {"cell": {"a": 7.945, "c": 7.464}, "sites": [["Ni", "2d", "1/3", "2/3", 0.0503], ["Ni", "2d", "1/3", "2/3", 0.4425], ["B", "2c", 0, 0, 0.1803], ["S", "6g", 0.0432, 0.3545, 0.7477], ["O", "1a", 0, 0, 0], ["O", "6g", 0.0593, 0.8648, 0.262], ["O", "6g", 0.117, 0.599, 0.2471], ["O", "6g", 0.1555, 0.429, 0.5844], ["O", "6g", 0.1593, 0.421, 0.9107]], "relaxed_in": "r²SCAN+U (U = 2.4 eV on Ni)", "starting_structure": "a calculated one from the Open Quantum Materials Database"}, "ground_state": {"method": "r²SCAN+U", "program": "our DFT code", "energy_above_hull_meV_per_atom": 0, "magnetic_order": "ferromagnetic", "kind_of_order_is_decided_in_this_method": false}, "notes_on_the_results": {"notes": ["The remaining notes are on the crystal's structure and ground state.", "The magnetic order is undecided, since the lowest states are too close to rank with confidence."]}, "run_times": {"this_property": ["Our DFT code, r²SCAN+U single point with Bader charges (37 atoms, 150 k-points, spin-polarised): 77 s on 16 vCPUs (AMD EPYC)."]}}